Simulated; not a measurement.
{"property": "cleavage", "host": "Mo2C", "host_structure": "ζ-Fe2N-type", "plane": "(1 0 0)", "series": ["The cleavage of ζ-Fe2N-type Mo2C", "The cleavage of ζ-Fe2N-type crystals on (1 0 0)"], "definition": "The work of separation is the energy to part the crystal at a cut, per unit area, and so is the sum of the two new faces' energies. The rigid one moves the two sides apart with no atom relaxed, and the traction is its slope with the opening. The cut is the one with the lowest relaxed work that was found in the plane's own cell, and the lowest work also counts any wider cell that was searched. Griffith's toughness is the stress intensity at which a sharp mode-I crack on this plane releases the lowest work, by anisotropic elasticity in plane strain. It is given as a range over the directions of the crack's front. It leaves out lattice trapping and plastic flow, so a ductile metal's real toughness is far higher. The z axis is the plane's normal, so a slab's upper face is (1 0 0).", "method": "r²SCAN in VASP 6.6.1 (a patched build), on 48 atoms that are 18.9 Å thick, in a cell of 5.21 × 6.05 Å, with about 12.5 Å of vacuum once they're apart. The learned potential PET-MAD ranked 9 cuts of the plane's own cell, and searched the lowest for other forms, in 160 relaxations from shakes and bursts of heat. No wider cell was searched. r²SCAN then relaxed the starts that are listed, and every value and structure here is DFT's. No atom was added or removed, and a reconstruction of a longer period would be missed. Proposed forms in which a layer peels off were left out, since in a metastable crystal they begin another phase. So were clean faces on which the search's heat or hard shakes had put an atom on another element's site, or sunk one metal below another, which takes diffusion. The slab's middle, with 14 of its atoms, was held as in the crystal. The rest was relaxed on 16 k-points, and the energy is on 48 k-points, with Methfessel–Paxton smearing of 0.2 eV and, where its faces differ, a dipole correction. A relaxation had that only if the slab has a gap and its two vacuum levels differ by over 1 eV. The closed cell has the same points in the plane, and its cut was opened by lengthening its third vector, with fewer points along that as it opens, which can move the curve's tail by up to 3% of the work. All values are from plane waves to 600 eV and the PAW datasets Mo_sv_GW and C_GW_new. Stresses were corrected for the basis's Pulay stress. Moments, parallel on each face, were tried on any d elements among the atoms that lose bonds, and then also on any C or N that loses about three or more. A magnetic state is given if it's over 4 meV lower, so where moments are just setting in, a traction can be too high by a few per cent of the peak. PBEsol, RPBE and r²SCAN+rVV10 repeated the key energies, and the traction at r²SCAN's peak, as single points on its structures, strained to their own lattices, but for r²SCAN+rVV10, which is on r²SCAN's. The other functionals had the starting moments of r²SCAN's magnetic states, and tried no others. Bader's charges are from critic2. Neighbours are listed out to 2.56 Å, or to 1.22 times the nearest one's distance if that is more, and gaps are those on the k-mesh. There is no spin–orbit coupling, zero-point motion or temperature.", "known_errors": "The main method missed its check against published measurements, most of them taken from abstracts or at second hand: Griffith's toughness was off by 64% (1.3 MPa√m) at the median of 12 measured planes of metallic crystals, and too low in 9, as plastic flow adds to the real one, and the order was right in 60% of the pairs whose measurements differ by over 30%. The plane of lowest toughness was one that is seen to cleave most readily in 36 of 47 crystals. In a sample of planes, a finer k-mesh or a thicker slab moved the work by under 1%, but by 3% where a face reconstructs deeply. Single points in a second code, our DFT code, on the same structures gave most works within 2%, and all within about 4%. With dispersion a slab still attracts its images: twice the vacuum raised such functionals' works by up to 0.013 J/m², which is 3% of a layered crystal's. A harder search of the wider cells was then added wherever a wider form competes, except in metallic elements, but such a plane may have a still lower one. The traction is that of the cut of the lowest rigid work, and on the learned potential another cut's peak is over 10% lower in 4% of planes.", "rigid_work_of_separation_J_per_m2": {"r2SCAN": 7.12, "PBEsol": 7.58, "RPBE": 6.32, "r2SCAN+rVV10": 7.82}, "relaxed_work_of_separation_J_per_m2": {"r2SCAN": 6.23, "PBEsol": 6.76, "RPBE": 5.53, "r2SCAN+rVV10": 6.91}, "agreement_on_the_lowest_work": "The methods span 1.38 J/m², or 22% of their mean size.", "peak_traction_GPa": {"r2SCAN": 49.5, "PBEsol": 52.6, "RPBE": 45.7, "r2SCAN+rVV10": 51.2}, "agreement_on_the_traction": "The methods span 6.9 GPa, or 14% of their mean size.", "opening_at_the_peak_r2SCAN_ang": 0.6, "Griffith_toughness_r2SCAN_MPa_sqrt_m": [1.63, 1.65], "stiffness_along_the_normal_r2SCAN_GPa": 484, "cut": {"bonds_broken_in_the_cell": "4 Mo–C of 2.10 Å, 2 Mo–C of 2.13 Å", "outermost_atoms": "1 C on both faces", "shape": "it shares one atomic plane's atoms between the sides", "bonds_broken_per_nm2": 19.0, "rigid_work_per_broken_bond_r2SCAN_eV": 2.34}, "perfect_crystal_r2SCAN": {"space_group": "Pbcn (60)", "conventional_cell_to_which_the_indices_refer": {"a_ang": 4.722, "b_ang": 6.053, "c_ang": 5.211}, "atoms": [{"element": "Mo", "neighbours_ang": "2 C at 2.100, 1 C at 2.127", "bader_charge_e": 0.78}, {"element": "C", "neighbours_ang": "4 Mo at 2.100, 2 Mo at 2.127", "bader_charge_e": -1.56}]}, "rigid_opening_r2SCAN": {"columns": ["opening_ang", "energy_J_per_m2", "traction_GPa"], "rows": ["0 | 0.0 | 0.04", "0.15 | 0.197 | 24.6", "0.3 | 0.688 | 39.5", "0.45 | 1.346 | 47.1", "0.6 | 2.075 | 49.5", "0.8 | 3.05 | 47.3", "1.05 | 4.15 | 40.2", "1.4 | 5.338 | 27.8", "1.9 | 6.345 | 13.0", "2.6 | 6.872 | 3.89", "3.6 | 7.069 | 0.85", "apart | 7.124 | –"]}, "starts_on_the_coarser_mesh_r2SCAN": [{"start": "the potential's lowest", "cut": {"bonds_broken_in_the_cell": "2 Mo–C of 2.10 Å, 3 Mo–C of 2.13 Å", "outermost_atoms": "1 Mo on the upper face and 3 Mo on the lower", "shape": "the sides interlock by 0.05 Å"}, "work_J_per_m2": 7.12, "ended": "with atoms on other sites"}, {"start": "the rigid cut", "work_J_per_m2": 6.23, "ended": "as the one given"}, {"start": "the rigid cut", "cut": {"bonds_broken_in_the_cell": "4 Mo–C of 2.10 Å, 2 Mo–C of 2.13 Å", "outermost_atoms": "4 Mo on the upper face and 2 C on the lower", "gap_between_its_atomic_planes_ang": 1.16}, "work_J_per_m2": 6.56}, {"start": "the rigid cut", "cut": {"bonds_broken_in_the_cell": "2 Mo–C of 2.10 Å, 3 Mo–C of 2.13 Å", "outermost_atoms": "1 Mo on the upper face and 3 Mo on the lower", "shape": "the sides interlock by 0.05 Å"}, "work_J_per_m2": 7.32}, {"start": "the potential's lowest", "cut": {"bonds_broken_in_the_cell": "4 Mo–C of 2.10 Å, 2 Mo–C of 2.13 Å", "outermost_atoms": "4 Mo on the upper face and 2 C on the lower", "gap_between_its_atomic_planes_ang": 1.16}, "work_J_per_m2": 6.47}, {"start": "another start's end, with its atoms renumbered", "cut": {"bonds_broken_in_the_cell": "2 Mo–C of 2.10 Å, 3 Mo–C of 2.13 Å", "outermost_atoms": "1 Mo on the upper face and 3 Mo on the lower", "shape": "the sides interlock by 0.05 Å"}, "work_J_per_m2": 7.12}, {"start": "a shake of the best", "work_J_per_m2": 6.23}], "relaxed_slab_r2SCAN": {"work_function_eV": 5.02, "outermost_atoms_of_either_face": [{"element": "C", "depth_ang": 0.0, "moved_outwards_ang": -0.29, "moved_sideways_ang": 0.08, "neighbours_ang": "1 Mo at 1.969, 2 Mo at 2.007", "bader_charge_e": -1.2}, {"element": "Mo", "depth_ang": 0.95, "moved_outwards_ang": -0.08, "moved_sideways_ang": 0.09, "neighbours_ang": "1 C at 2.010, 2 C at 2.074", "bader_charge_e": 0.89}, {"element": "Mo", "depth_ang": 0.98, "moved_outwards_ang": -0.07, "moved_sideways_ang": 0.08, "neighbours_ang": "1 C at 2.004, 1 C at 2.102", "bader_charge_e": 0.59}, {"element": "Mo", "depth_ang": 1.01, "moved_outwards_ang": -0.14, "moved_sideways_ang": 0.17, "neighbours_ang": "1 C at 2.032, 1 C at 2.086", "bader_charge_e": 0.55}, {"element": "Mo", "depth_ang": 1.05, "moved_outwards_ang": -0.14, "moved_sideways_ang": 0.16, "neighbours_ang": "1 C at 1.969, 1 C at 2.106", "bader_charge_e": 0.62}], "structure": {"cell_ang": [[5.211, 0.0, 0.0], [0.0, 6.053, 0.0], [0.0, 0.0, 31.4]], "atoms_ang": ["Mo -3.047 2.264 9.780", "Mo -0.413 3.760 9.811", "C -3.842 0.696 6.540", "C -1.305 5.300 10.974", "Mo -4.768 2.207 7.488", "Mo -2.081 3.896 7.550", "Mo -2.180 0.581 7.590", "Mo -4.874 5.339 7.520", "C -1.349 2.273 8.529", "C -3.912 3.775 8.543", "Mo -0.416 0.765 9.768", "Mo -3.034 5.295 9.761", "Mo -3.020 2.289 14.537", "Mo -0.414 3.764 14.537", "C -3.917 0.743 10.977", "C -1.303 5.312 15.695", "Mo -4.799 2.300 12.120", "Mo -2.190 3.752 12.129", "Mo -2.191 0.734 12.159", "Mo -4.807 5.318 12.169", "C -1.303 2.286 13.334", "C -3.908 3.767 13.334", "Mo -0.414 0.738 14.491", "Mo -3.020 5.315 14.491", "Mo -3.021 2.301 19.261", "Mo -0.413 3.753 19.270", "C -3.908 0.741 15.695", "C -1.294 5.310 20.413", "Mo -4.797 2.289 16.853", "Mo -2.192 3.764 16.853", "Mo -2.192 0.738 16.898", "Mo -4.797 5.315 16.898", "C -1.303 2.286 18.056", "C -3.908 3.767 18.056", "Mo -0.405 0.735 19.221", "Mo -3.020 5.318 19.231", "Mo -3.130 2.157 23.840", "Mo -0.443 3.846 23.902", "C -3.906 0.753 20.416", "C -1.370 5.356 24.850", "Mo -4.798 2.293 21.579", "Mo -2.164 3.789 21.610", "Mo -2.177 0.758 21.629", "Mo -4.795 5.287 21.622", "C -1.299 2.278 22.847", "C -3.862 3.779 22.861", "Mo -0.337 0.714 23.870", "Mo -3.031 5.472 23.800"]}}, "run_times": ["r²SCAN relaxation of the crystal, in VASP (12 atoms): 1,795 s on 32 vCPUs (AMD EPYC).", "a search of cuts and their faces on the learned potential PET-MAD (48 atoms): 650 s on 16 vCPUs (AMD EPYC).", "r²SCAN relaxation of a slab, in VASP, 9 runs (48 atoms): 1,681 to 6,333 s each on 32 vCPUs (AMD EPYC).", "r²SCAN trial of moments, in VASP, 2 runs (48 atoms): 5,302 to 5,441 s each on 32 vCPUs (AMD EPYC, Intel Xeon).", "r²SCAN relaxation of a slab, from a shake, in VASP (48 atoms): 4,861 s on 32 vCPUs (Intel Xeon).", "r²SCAN single point of a slab, in VASP, 6 runs (48 atoms): 1,288 to 15,962 s each on 32 vCPUs (AMD EPYC).", "r²SCAN single point of the closed cell, in VASP (48 atoms): 2,859 s on 32 vCPUs (AMD EPYC).", "r²SCAN single point of a partly opened cut, in VASP, 10 runs (48 atoms): 1,477 to 4,079 s each on 32 vCPUs (AMD EPYC, Intel Xeon).", "PBEsol relaxation of the crystal, in VASP (12 atoms): 360 s on 32 vCPUs (AMD EPYC).", "PBEsol single point of the closed cell, in VASP (48 atoms): 1,490 s on 32 vCPUs (AMD EPYC).", "PBEsol single point of a slab, in VASP, 2 runs (48 atoms): 2,780 to 2,851 s each on 32 vCPUs (AMD EPYC).", "PBEsol single point of a partly opened cut, in VASP (48 atoms): 2,537 s on 32 vCPUs (Intel Xeon).", "RPBE relaxation of the crystal, in VASP (12 atoms): 312 s on 32 vCPUs (AMD EPYC).", "RPBE single point of the closed cell, in VASP (48 atoms): 2,231 s on 32 vCPUs (AMD EPYC).", "RPBE single point of a slab, in VASP, 2 runs (48 atoms): 3,641 to 4,885 s each on 32 vCPUs (AMD EPYC, Intel Xeon).", "RPBE single point of a partly opened cut, in VASP (48 atoms): 2,602 s on 32 vCPUs (AMD EPYC).", "r²SCAN+rVV10 single point of the closed cell, in VASP (48 atoms): 1,476 s on 32 vCPUs (Intel Xeon).", "r²SCAN+rVV10 single point of a slab, in VASP, 2 runs (48 atoms): 4,183 to 4,858 s each on 32 vCPUs (Intel Xeon).", "r²SCAN+rVV10 single point of a partly opened cut, in VASP (48 atoms): 3,029 s on 32 vCPUs (AMD EPYC).", "r²SCAN phonons and stiffness of the unstrained crystal, in VASP (24 atoms): 9,174 s on 32 vCPUs (AMD EPYC)."]}